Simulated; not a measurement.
{"material": "amorphous Si₇₃B₂₇ at 2.394 g/cm³", "family": "covalent amorphous films", "design": {"base": "Si", "second": "B", "second_percent": 27, "third": null, "third_percent": 0, "fourth": null, "fourth_percent": 0, "packing": 102}, "nominal_atomic_percent": {"B": 27.0, "Si": 73.0}, "method": "One cell of this glass, which learned potentials quenched from the melt and DFT then relaxed. One cell's values scatter about the glass's. Springs hindered gas molecules from forming while it was hot, and where there is Si they also hinder any O from bonding to C or H. The density is an input. So fast a quench leaves far more dangling bonds than a real film has, and the composition may really crystallise or unmix. VASP then calculated the cells in r²SCAN+rVV10 at one k-point, without spin. A cell counts as relaxed if no force is over 0.15 eV/Å. A learned potential proposes how the ions follow a strain or a field, and directions in which it slides are pinned. That can leave one cell's modulus a fifth too high. The moduli are Voigt's averages, an upper bound. Neighbours are counted within 0.4 Å of the sum of their covalent radii but not across four-membered rings, and their means are over the atoms other than hydrogen. The mean bond length averages each kind of bond's median, and leaves out bonds to hydrogen. The formation energy is from the elements' crystals and molecules, whose runs had their own cutoff and k-meshes, with no correction. The electrons' responses are plain r²SCAN's. The spectrum is of independent electrons on a finer mesh, with the empty bands raised by HSE06's shift. The index is at 633 nm, from ε∞ in a finite field, with that spectrum's dispersion. A defect's absorption can pull a cell's index below √ε∞.", "check_against_measurements": {"summary": "Against measurements on deposited films, at their measured densities, this method's mean error, and its root-mean-square error in a change, were: Young's modulus 15% high and 31% (9 cases, and 4 with no value); index 31% high and 76% (10 cases, and 7 with no value); dielectric constant κ 4% low and 23% (13 cases, and 1 with no value). Over amorphous materials of all sorts, they were 1% high and 2% for 50 bond lengths, and 1% high and 13% for 53 coordination numbers. The index did no better than predicting no change. No formation energy or thermal conductivity was compared.", "properties": {"Young's modulus": {"bar": "missed, with an error in a change of 31%, against a bar of 22% and 143% for predicting no change", "least_change_taken_as_resolved": "37%"}, "dielectric constant κ": {"bar": "missed, with an error in a change of 23%, against a bar of 15% and 40% for predicting no change", "least_change_taken_as_resolved": "27%"}, "mean bond length": {"bar": "missed, with an error in a change of 2.7% among films, against a bar of 2% and 22% for predicting no change", "least_change_taken_as_resolved": "4%"}, "mean coordination number": {"bar": "missed, with an error in a change of 13% (15% among films), against a bar of 10% and 69% for predicting no change", "least_change_taken_as_resolved": "17%"}}, "failed": {"refractive index": "an error in a change of 76%, against a bar of 3.5% and 18% for predicting no change"}}, "atoms_in_the_cell": {"B": 26, "Si": 71}, "density_g_per_cm3": 2.394, "youngs_modulus_gpa": 118.785, "mean_coordination": 4.289, "mean_bond_length_angstrom": 2.175, "formation_energy_ev_per_atom": 0.35, "pressure_gpa": -0.474, "bulk_modulus_gpa": 79.875, "shear_modulus_gpa": 47.433, "failures": [], "structure_from_the_learned_potential": {"cubic_cell_side_angstrom": 11.642, "positions_angstrom": {"B": [[9.391, 6.133, 11.478], [10.666, 5.709, 0.914], [5.726, 2.404, 3.286], [0.987, 11.321, 7.364], [8.958, 7.434, 4.462], [4.279, 3.41, 3.454], [6.944, 3.619, 3.317], [6.967, 4.785, 4.536], [11.268, 10.722, 6.282], [10.867, 4.105, 0.212], [8.493, 2.464, 0.339], [4.131, 8.409, 4.672], [10.331, 4.344, 1.913], [7.399, 1.22, 0.458], [10.051, 2.81, 1.021], [2.236, 0.39, 6.255], [1.734, 2.034, 5.933], [1.54, 1.356, 7.52], [1.421, 10.578, 5.946], [4.28, 2.776, 1.951], [9.046, 5.794, 1.551], [10.226, 4.321, 5.289], [7.95, 5.247, 0.304], [3.363, 11.151, 9.489], [9.802, 2.869, 10.96], [4.697, 2.276, 4.757]], "Si": [[4.802, 7.211, 6.189], [8.267, 3.845, 1.851], [0.302, 9.458, 4.634], [4.166, 0.515, 5.604], [9.833, 2.572, 6.244], [3.384, 8.534, 7.551], [8.518, 11.532, 3.592], [5.119, 6.851, 10.068], [7.156, 4.075, 8.474], [8.663, 5.569, 5.141], [6.863, 7.582, 7.263], [10.32, 0.541, 5.115], [11.48, 11.371, 10.865], [10.925, 7.386, 4.199], [6.4, 3.06, 5.32], [3.04, 7.502, 11.058], [8.35, 8.679, 5.889], [11.39, 1.255, 1.044], [1.748, 7.976, 9.135], [6.315, 8.739, 9.227], [5.997, 9.628, 0.312], [1.002, 3.972, 11.017], [8.296, 5.779, 7.433], [11.036, 7.92, 8.835], [4.536, 3.99, 0.4], [4.798, 10.836, 2.07], [6.14, 7.647, 1.665], [2.797, 1.402, 9.141], [3.076, 3.422, 5.343], [3.15, 8.953, 1.496], [5.215, 5.179, 3.803], [9.826, 8.087, 10.823], [4.531, 2.895, 9.943], [1.742, 4.842, 4.02], [7.844, 0.505, 8.976], [7.141, 10.524, 5.187], [4.77, 10.292, 8.324], [6.185, 0.072, 6.973], [11.289, 3.852, 3.63], [0.07, 7.125, 1.896], [11.087, 9.343, 0.902], [11.448, 2.294, 7.913], [8.345, 7.498, 2.582], [1.413, 0.625, 2.53], [1.519, 10.473, 9.15], [9.055, 9.798, 1.986], [10.009, 9.502, 7.395], [0.14, 5.649, 5.571], [6.175, 1.243, 10.525], [4.258, 7.363, 3.018], [0.377, 4.409, 8.789], [7.658, 2.205, 7.141], [4.917, 10.229, 4.404], [4.527, 11.248, 11.036], [8.432, 9.804, 9.617], [2.65, 5.337, 0.262], [1.572, 5.956, 7.501], [0.525, 1.741, 4.345], [3.704, 5.204, 6.775], [2.245, 6.288, 2.312], [2.39, 8.817, 5.503], [1.709, 1.7, 11.225], [7.979, 10.893, 0.186], [10.124, 1.334, 9.677], [6.652, 0.903, 2.312], [3.373, 1.105, 1.31], [4.963, 4.843, 8.707], [10.098, 5.769, 8.915], [1.166, 9.965, 2.418], [8.633, 4.311, 10.322], [6.071, 5.781, 0.266]]}}, "structure_relaxed_by_dft": {"cubic_cell_side_angstrom": 11.642, "positions_angstrom": {"B": [[9.375, 6.263, 11.57], [10.663, 5.791, 0.937], [5.555, 2.204, 3.256], [1.016, 11.277, 7.508], [8.913, 7.434, 4.482], [4.167, 3.336, 3.5], [6.968, 3.329, 3.157], [6.907, 4.658, 4.222], [11.232, 10.692, 6.378], [10.849, 4.243, 0.082], [8.593, 2.477, 0.202], [4.043, 8.378, 4.818], [10.392, 4.383, 1.857], [7.498, 1.273, 0.445], [10.107, 2.899, 0.949], [2.226, 0.257, 6.296], [1.659, 1.966, 6.001], [1.598, 1.269, 7.554], [1.343, 10.458, 6.096], [4.293, 2.794, 1.938], [9.018, 5.864, 1.588], [10.043, 4.212, 5.163], [7.96, 5.313, 0.297], [3.37, 11.201, 9.57], [9.837, 3.035, 10.843], [4.649, 2.139, 4.743]], "Si": [[4.845, 7.348, 6.354], [8.315, 3.845, 1.765], [0.354, 9.398, 4.709], [4.131, 0.422, 5.675], [9.759, 2.515, 6.201], [3.362, 8.523, 7.783], [8.573, 11.485, 3.664], [5.119, 6.909, 10.092], [7.16, 4.114, 8.503], [8.531, 5.515, 4.941], [6.944, 7.565, 7.334], [10.32, 0.475, 5.172], [11.573, 11.638, 10.772], [10.868, 7.388, 4.175], [6.336, 3.047, 5.275], [3.058, 7.555, 11.162], [8.365, 8.688, 5.94], [11.389, 1.291, 1.046], [1.682, 8.216, 9.396], [6.379, 8.749, 9.267], [5.992, 9.702, 0.534], [0.995, 4.109, 10.844], [8.267, 5.666, 7.227], [11.08, 7.853, 8.846], [4.537, 4.012, 0.397], [4.532, 10.705, 2.08], [6.057, 7.603, 1.73], [2.857, 1.441, 9.158], [3.044, 3.302, 5.347], [3.046, 8.871, 1.599], [4.977, 5.11, 4.093], [9.934, 8.169, 10.85], [4.579, 2.922, 9.926], [1.75, 4.659, 3.937], [7.986, 0.519, 9.058], [7.105, 10.495, 5.193], [4.831, 10.328, 8.429], [6.226, 0.086, 7.006], [11.265, 3.755, 3.572], [0.062, 7.161, 1.944], [11.084, 9.296, 1.014], [11.567, 2.412, 7.706], [8.27, 7.534, 2.626], [1.39, 0.645, 2.543], [1.511, 10.524, 9.328], [9.038, 9.777, 2.027], [10.016, 9.476, 7.457], [11.569, 5.493, 5.343], [6.228, 1.276, 10.532], [4.245, 7.276, 3.185], [0.54, 4.557, 8.479], [7.573, 2.219, 7.122], [4.854, 10.198, 4.454], [4.65, 11.223, 11.0], [8.453, 9.814, 9.709], [2.64, 5.364, 0.243], [1.715, 6.017, 6.808], [0.512, 1.682, 4.379], [3.906, 5.158, 6.574], [2.209, 6.256, 2.339], [2.245, 8.391, 5.762], [1.718, 1.827, 11.197], [7.988, 10.926, 0.276], [10.242, 1.541, 9.547], [7.036, 1.232, 2.411], [3.349, 1.125, 1.328], [4.959, 4.893, 8.694], [10.166, 5.746, 8.562], [1.136, 9.967, 2.494], [8.797, 4.582, 10.207], [6.059, 5.787, 0.258]]}}, "run_times": ["melt and quenches on learned NEPs in LAMMPS, and an anneal on PET-MAD-S 1.6, 6 runs (97 to 103 atoms): 4,175 to 5,388 s each on 4 vCPUs (AMD EPYC).", "r²SCAN+rVV10 relaxation in VASP, 6 runs (97 to 103 atoms): 299 to 910 s each on 16 vCPUs (AMD EPYC, Intel Xeon).", "a step, with no result, 4 runs: 41 to 109 s each on 16 vCPUs (AMD EPYC, Intel Xeon).", "r²SCAN+rVV10 elastic constants in VASP, 6 runs (97 to 103 atoms): 749 to 1,210 s each on 16 vCPUs (AMD EPYC).", "HSE06 levels in VASP, 4 runs (97 to 103 atoms): 58 to 98 s each on 16 vCPUs (AMD EPYC).", "r²SCAN optical spectrum in VASP, 4 runs (97 to 103 atoms): 298 to 437 s each on 16 vCPUs (AMD EPYC)."]}